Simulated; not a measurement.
{"formula": "KGa(CO3)2", "space_group": "R-3", "property": "electric field gradients and quadrupole couplings", "method": {"name": "r²SCAN", "program": "dft", "known_error": "In our tests on 74 crystals, 83 quadrupole couplings of various elements lay typically 10% from the measured ones, and within 25% four times in five, though small ones can be far off."}, "notes": ["The gradients are for atoms at rest. Vzz is the tensor's principal value of largest size. A coupling is the size of eQVzz/h, for the isotope's tabulated quadrupole moment Q (Stone, IAEA, INDC(NDS)-0833, 2021).", "The remaining notes are on the crystal's structure and ground state.", "The gap in r²SCAN is typically 20 to 30% too narrow, by our tests."], "caution": "Some of these results are doubtful; see the notes after them.", "values": {"sites": {"K": {"Vzz_1e21_V_per_m2": -3.51, "asymmetry": 0.0, "isotope": "39K", "quadrupole_coupling_size_MHz": 5.12, "highest_NQR_line_MHz": 2.56}, "Ga": {"Vzz_1e21_V_per_m2": 0.96, "asymmetry": 0.0, "Vzz_axis": "along c", "isotope": "69Ga", "quadrupole_coupling_size_MHz": 3.98, "highest_NQR_line_MHz": 1.99}, "C": {"Vzz_1e21_V_per_m2": 3.04, "asymmetry": 0.0}, "O": {"Vzz_1e21_V_per_m2": 13.1, "asymmetry": 0.97, "isotope": "17O", "quadrupole_coupling_size_MHz": 8.13, "highest_NQR_line_MHz": 2.16}}}, "structure": {"cell": {"a": 4.748, "c": 18.24}, "sites": [["K", "3a", 0, 0, 0], ["Ga", "3b", 0, 0, 0.5], ["C", "6c", 0, 0, 0.2268], ["O", "18f", 0.0419, 0.4238, 0.8958]], "relaxed_in": "r²SCAN", "starting_structure": "a guess, made by putting other elements into another crystal's structure, and relaxing or resizing it with learned potentials"}, "ground_state": {"method": "r²SCAN", "program": "dft", "energy_above_hull_meV_per_atom": 0, "magnetic_order": "none"}, "notes_on_the_results": {"notes": ["By Löwdin's projections, Ga's p orbital along the axis of Vzz holds 0.42 electrons, and the two across it 0.41 each on average. These counts move charge from anions to cations, so they compare only between sites with like neighbours, and to about 0.03 electron. In our tests an imbalance of under 0.2 electron followed the gradient poorly.", "Where the asymmetry is near 1, Vzz's sign and axis say little."]}, "run_times": {"this_property": ["r²SCAN single point with electric field gradients (10 atoms, 320 k-points): 13 s on 4 vCPUs (Intel Xeon).", "r²SCAN single point (10 atoms, 320 k-points): 16 s on 4 vCPUs (Intel Xeon).", "Together these used 1.9 vCPU-minutes."]}}